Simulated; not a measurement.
{"material": "amorphous Sn₅₅Ga₂₁In₁₉Zn₅ oxide", "family": "amorphous oxide semiconductors", "design": {"base": "Sn", "second": "Zn", "second_percent": 5, "third": "Ga", "third_percent": 21, "fourth": "In", "fourth_percent": 19}, "nominal_atomic_percent": {"Ga": 7.64, "In": 6.91, "O": 63.64, "Sn": 20.0, "Zn": 1.82}, "method": "One cell of this glass, which learned potentials quenched from the melt and DFT then relaxed. One cell's values scatter about the glass's. Springs kept the hot anions from pairing. So fast a quench leaves more disorder than a real glass has, and the composition may really crystallise or unmix. VASP then calculated the cells in r²SCAN+rVV10 at one k-point, without spin. A cell counts as relaxed if no force is over 0.15 eV/Å. A learned potential proposes how the ions follow a strain or a field, and directions in which it slides are pinned. That can leave one cell's modulus a fifth too high. The moduli are Voigt's averages, an upper bound. Neighbours are counted within 1.32 times the cation's usual distance to its three nearest anions, and their means are over the cations. The mean bond length averages each kind of bond's median. The formation energy is from the elements' crystals and molecules, whose runs had their own cutoff and k-meshes, with no correction. The electrons' responses are plain r²SCAN's. ε∞ is from our DFT code, by perturbation theory on a 3×3×3 mesh, with the cells as VASP had relaxed them. The ions' part of κ is VASP's, with Born charges from a finite field at one k-point. The spectrum is VASP's, of independent electrons on a 3×3×3 mesh, with the empty bands raised by HSE06's shift. Tauc's line is fitted where α is 30,000 to 200,000 per cm, and no gap is given where it ends well below the cells' lowest transitions. The index is at 633 nm, from our DFT code's ε∞, with that spectrum's dispersion.", "check_against_measurements": {"summary": "Against measurements on dense films and bulk glasses of oxides and oxynitrides, this method's mean error, and its root-mean-square error in a change, were: density 1% low and 5% (45 cases); Young's modulus 18% low and 21% (29 cases); index 1% high and 3% (34 cases); dielectric constant κ 3% low and 37% (76 cases); Tauc gap 13% low and 23% (31 cases, and 1 with no value). Over amorphous materials of all sorts, they were 1% high and 2% for 50 bond lengths, and 1% high and 13% for 53 coordination numbers. No formation energy or thermal conductivity was compared. Those cases had ε∞ from VASP's finite field at one k-point, so the index and κ with our DFT code's ε∞ haven't been compared with measurements.", "properties": {"density": {"bar": "met", "least_change_taken_as_resolved": "12%"}, "Young's modulus": {"bar": "missed, with an error in a change of 21% (23% among films), against a bar of 11% and 64% for predicting no change", "least_change_taken_as_resolved": "26%"}, "refractive index": {"bar": "missed, with an error in a change of 4.1% among films, against a bar of 3.5% and 19% for predicting no change", "least_change_taken_as_resolved": "7%"}, "dielectric constant κ": {"bar": "missed, with an error in a change of 37% (45% among films), against a bar of 15% and 90% for predicting no change", "least_change_taken_as_resolved": "57%"}, "mean bond length": {"bar": "missed, with an error in a change of 2.7% among films, against a bar of 2% and 22% for predicting no change", "least_change_taken_as_resolved": "4%"}, "mean coordination number": {"bar": "missed, with an error in a change of 13% (15% among films), against a bar of 10% and 69% for predicting no change", "least_change_taken_as_resolved": "17%"}}}, "atoms_in_the_cell": {"Ga": 8, "In": 6, "O": 63, "Sn": 20, "Zn": 2}, "density_g_per_cm3": 6.3, "youngs_modulus_gpa": 124.163, "mean_coordination": 5.472, "mean_bond_length_angstrom": 2.051, "formation_energy_ev_per_atom": -1.786, "static_dielectric_constant": 13.364, "refractive_index": 2.091, "bulk_modulus_gpa": 117.487, "shear_modulus_gpa": 46.894, "electronic_dielectric_constant": 4.164, "hse06_gap_between_levels_at_gamma_ev": 2.359, "failures": [], "structure_from_the_learned_potential": {"cubic_cell_side_angstrom": 10.802, "positions_angstrom": {"Ga": [[8.677, 4.675, 4.514], [2.636, 0.697, 6.865], [8.305, 2.606, 10.058], [6.652, 2.461, 2.053], [8.133, 7.598, 4.543], [5.487, 1.099, 8.228], [7.437, 7.558, 0.978], [2.747, 10.474, 4.141]], "In": [[3.97, 6.689, 7.675], [1.638, 5.225, 2.741], [2.327, 8.199, 1.32], [6.094, 4.084, 6.314], [5.52, 5.376, 3.05], [7.498, 10.512, 10.541]], "O": [[0.886, 7.127, 2.383], [7.352, 2.24, 5.762], [5.532, 10.665, 9.698], [4.452, 6.804, 9.897], [1.078, 10.495, 7.194], [7.244, 8.254, 9.874], [3.204, 9.41, 8.881], [6.736, 0.874, 3.054], [8.52, 10.389, 8.533], [1.186, 0.651, 4.503], [4.419, 7.482, 5.703], [2.467, 4.163, 1.063], [0.03, 4.865, 7.139], [1.65, 2.914, 9.339], [7.151, 1.844, 8.778], [10.518, 4.798, 9.937], [2.31, 3.267, 3.687], [1.361, 1.727, 1.566], [9.506, 2.605, 8.051], [4.738, 4.525, 4.845], [1.662, 8.862, 4.82], [4.965, 2.671, 7.312], [3.559, 9.044, 3.144], [9.065, 6.545, 8.516], [9.657, 9.006, 4.15], [9.814, 1.119, 2.788], [9.164, 9.944, 0.868], [10.242, 8.355, 6.685], [2.169, 2.47, 6.622], [8.054, 4.728, 6.33], [7.207, 5.913, 4.146], [6.145, 9.19, 4.229], [6.4, 6.005, 0.977], [5.152, 3.484, 2.148], [3.748, 10.511, 5.769], [3.892, 0.77, 3.065], [9.694, 6.301, 4.754], [4.033, 1.531, 0.454], [1.168, 10.652, 10.136], [0.794, 9.66, 1.914], [3.53, 1.147, 8.497], [8.068, 7.936, 2.686], [5.343, 8.345, 7.879], [4.648, 3.791, 10.025], [1.805, 7.385, 7.426], [7.37, 1.728, 0.564], [9.277, 0.429, 5.664], [9.896, 3.114, 4.736], [7.525, 8.261, 6.248], [7.811, 4.357, 9.684], [7.794, 3.376, 3.215], [3.044, 4.866, 7.338], [1.516, 7.501, 10.281], [5.827, 5.501, 7.918], [1.821, 5.889, 4.88], [3.569, 6.363, 2.742], [3.811, 9.395, 0.586], [6.281, 9.229, 1.122], [10.003, 2.086, 10.743], [0.01, 3.996, 2.171], [10.222, 8.616, 9.28], [6.334, 0.07, 6.932], [9.326, 7.098, 0.809]], "Sn": [[8.375, 1.62, 4.158], [10.707, 0.385, 0.903], [10.006, 8.421, 2.269], [8.541, 8.434, 8.013], [3.38, 2.532, 1.987], [0.719, 3.458, 0.261], [0.372, 6.567, 6.175], [10.464, 6.76, 10.072], [3.455, 3.33, 8.522], [1.28, 8.974, 8.632], [5.883, 5.288, 9.912], [0.462, 2.368, 3.451], [3.03, 7.465, 4.36], [5.112, 8.685, 9.839], [0.036, 9.928, 5.459], [3.146, 0.164, 10.243], [5.377, 10.135, 2.686], [8.187, 1.113, 7.223], [9.03, 4.621, 8.028], [5.562, 9.216, 6.112]], "Zn": [[2.996, 3.993, 5.512], [0.598, 2.976, 7.61]]}}, "structure_relaxed_by_dft": {"cubic_cell_side_angstrom": 10.785, "positions_angstrom": {"Ga": [[8.668, 4.674, 4.499], [2.631, 0.697, 6.841], [8.299, 2.602, 10.043], [6.642, 2.463, 2.051], [8.118, 7.59, 4.538], [5.474, 1.103, 8.211], [7.432, 7.539, 0.973], [2.744, 10.456, 4.12]], "In": [[3.959, 6.683, 7.672], [1.629, 5.214, 2.741], [2.336, 8.169, 1.313], [6.081, 4.1, 6.291], [5.513, 5.378, 3.042], [7.488, 10.494, 10.528]], "O": [[0.877, 7.11, 2.38], [7.331, 2.239, 5.748], [5.524, 10.648, 9.683], [4.436, 6.791, 9.902], [1.076, 10.472, 7.183], [7.232, 8.226, 9.855], [3.201, 9.393, 8.867], [6.729, 0.871, 3.057], [8.505, 10.375, 8.518], [1.18, 0.647, 4.493], [4.408, 7.472, 5.703], [2.461, 4.171, 1.053], [0.028, 4.856, 7.131], [1.648, 2.906, 9.327], [7.136, 1.849, 8.761], [10.492, 4.783, 9.929], [2.31, 3.259, 3.675], [1.369, 1.716, 1.559], [9.491, 2.596, 8.039], [4.721, 4.531, 4.825], [1.655, 8.838, 4.813], [4.958, 2.686, 7.299], [3.564, 9.023, 3.131], [9.05, 6.534, 8.505], [9.643, 9.002, 4.141], [9.798, 1.115, 2.781], [9.147, 9.92, 0.873], [10.214, 8.34, 6.679], [2.154, 2.465, 6.583], [8.046, 4.718, 6.32], [7.184, 5.909, 4.158], [6.137, 9.164, 4.221], [6.389, 5.983, 0.99], [5.141, 3.49, 2.142], [3.755, 10.489, 5.752], [3.891, 0.777, 3.045], [9.692, 6.296, 4.738], [4.036, 1.542, 0.434], [1.166, 10.639, 10.117], [0.804, 9.639, 1.908], [3.516, 1.148, 8.478], [8.048, 7.93, 2.683], [5.343, 8.333, 7.876], [4.646, 3.786, 10.019], [1.797, 7.375, 7.425], [7.359, 1.714, 0.563], [9.266, 0.428, 5.661], [9.893, 3.113, 4.735], [7.509, 8.24, 6.244], [7.79, 4.355, 9.677], [7.789, 3.384, 3.21], [3.029, 4.865, 7.341], [1.517, 7.479, 10.267], [5.82, 5.505, 7.911], [1.818, 5.873, 4.877], [3.562, 6.356, 2.727], [3.804, 9.392, 0.587], [6.273, 9.217, 1.123], [9.994, 2.07, 10.722], [10.784, 3.98, 2.166], [10.203, 8.611, 9.278], [6.325, 0.07, 6.912], [9.317, 7.074, 0.807]], "Sn": [[8.364, 1.621, 4.154], [10.693, 0.374, 0.901], [9.994, 8.399, 2.27], [8.519, 8.419, 8.008], [3.376, 2.535, 1.974], [0.717, 3.448, 0.259], [0.372, 6.559, 6.168], [10.451, 6.746, 10.052], [3.452, 3.331, 8.518], [1.274, 8.967, 8.626], [5.877, 5.284, 9.903], [0.467, 2.358, 3.449], [3.029, 7.45, 4.353], [5.096, 8.672, 9.831], [0.036, 9.91, 5.454], [3.143, 0.167, 10.223], [5.373, 10.12, 2.685], [8.172, 1.114, 7.208], [9.013, 4.612, 8.02], [5.557, 9.194, 6.105]], "Zn": [[2.989, 3.989, 5.506], [0.596, 2.968, 7.585]]}}, "run_times": ["r²SCAN response to a field in our DFT code, 4 runs (99 to 102 atoms): 27 to 33 s each on one H100."]}